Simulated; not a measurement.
{"what": "The passage of one Pd atom through monolayer 1H-MoS₂ with two S vacancies, one in each face and as close as they can be, at 2% biaxial tension.", "series": ["Metals through monolayer 1H-MoS₂ with two S vacancies, one in each face and as close as they can be, at 2% biaxial tension (the metal changes)", "Pd through monolayer 1H-MoS₂ with two S vacancies, one in each face and as close as they can be, under biaxial tension (the strain changes)"], "method": "Plane-wave PAW DFT in our DFT code, with a smooth cutoff about 450 eV, Gaussian smearing of 0.01 eV, a dipole correction and a search for lower electronic states at each minimum and top. Structures, and every value that names no other method, are from r²SCAN+rVV10 on Γ alone, at its own lattice constant. The values of HSE06+rVV10, rev-vdW-DF2, RPBE are single points at those structures, and not their own minima or saddles. HSE06's rVV10 has our DFT code's own fitted damping. RPBE has no dispersion. Each value under energies includes the change that r²SCAN+rVV10 gave on a Γ-centred 3×3 k-mesh. The periodic cell is neutral, with one guest, and the sheet free-standing, with no substrate, metal film or field. Energies are static, with no zero-point or thermal terms, and with collinear spin and no spin–orbit coupling.", "search": "The learned potential PET-MAD-S 1.6 proposed the structures: it dropped the atom on up to ten spots of each face (or of one, where they're alike) and put it at 16 random places in the sheet, all within 2.5 Å of the defect's middle, and relaxed 8 ways through, of which 1 had its minima relaxed in DFT. The minima and tops given here were then relaxed in r²SCAN+rVV10, with every atom free and the cell fixed, the tops by a climbing elastic band. The atom was also dropped into the widest channel in r²SCAN+rVV10 itself. The path is the lowest over all those hops, which may be joined through copies by symmetry. Hops that looked far lower than the highest weren't climbed. No path was tried on which the atom stays behind in place of one of the sheet's, so a lower route may exist.", "lab_check": "The barriers are unchecked, as we found no measured one for a metal's passage through a known opening. Against related measurements, mostly on supported sheets or bulk crystals, r²SCAN+rVV10 missed two of our marks. Taking a top under the free atom's energy plus 0.3 eV as passable, it gave 4 of 5 reported outcomes (3 of them inferred with DFT's help), but not the only one that was blocked, Au at bilayer silica. For K on graphene it gave a binding 46% (0.46 eV) stronger, and a height just over 7% lower, than those on graphite, against marks of 25% and 7%. It met our marks on 6 bond lengths in graphene's holes (1.2% off on average; 4 are EXAFS fits of N-doped carbon powders) and on adatoms' sites and magnetism (5 of 6 right, but not Co's site).", "known_errors": "The search can miss a lower path or minimum. A second one, with other random starts and twice the effort, moved 5 of 58 random cases' barriers by over 0.1 eV: one down by 0.4 eV (53%), and four up by 8 to 14%. Another learned potential led DFT to a barrier over 0.1 eV lower in 2 of 27 (by 4 to 5%), and to such a deeper minimum in 1 of 28 (by 7% of its binding). Cells about twice as large moved 10 barriers by 0.05 eV on average (1.5% of their mean, but 45% of the smallest), and their binding energies by up to 7%, though the cases that depend most on the k-mesh weren't among them. In 4 cases VASP, on the same structures, differed by up to 0.02 eV in the barrier (at most 8%) and up to 0.13 eV in the binding energy (29% of that one).", "definitions": "A minimum counts if the guest has pulled none of the sheet's atoms from its place and lies within 3.3 Å of the defect's axis, or else only where no other was found. A landing is the lowest such one that an atom dropped from that side relaxed into, which can lie within the sheet, or at which the proposed paths stopped at over 2.1 Å from the middle on that side, if the way from there has the same top. A barrier is the path's top over that landing, so it leaves out the energy to get away again afterwards. The binding energy is the free atom's and the empty sheet's, less that of the deepest minimum that counts, which needn't lie on the path. A height is over the sheet's middle plane, as that lies about the atom. The solid metal is fcc Pd.", "empty_sheet": {"cell": "Mo27S52", "unstrained_lattice_constant_A": 3.172, "faces_are_alike": true, "widest_straight_channel_radius_to_the_nuclei_A": 1.77, "cell_moment_muB": {"r²SCAN+rVV10": 0.0, "HSE06+rVV10": 0.0, "rev-vdW-DF2": 0.0, "RPBE": 0.0}, "highest_filled_and_lowest_empty_level_from_the_upper_vacuum_eV": {"r²SCAN+rVV10": [-5.95, -5.02], "HSE06+rVV10": [-6.26, -4.85]}, "about": "This is the lowest form that was found from starts near the plain cut. One whose atoms have hopped to other sites could be lower.", "largest_move_as_the_opening_relaxed_A": 0.18}, "free_atom_moment_muB": {"r²SCAN+rVV10": 0.0, "HSE06+rVV10": 0.0, "rev-vdW-DF2": 0.0, "RPBE": 0.0}, "energies": {"barrier_from_above_eV": {"r²SCAN+rVV10": 2.49, "HSE06+rVV10": 2.38, "rev-vdW-DF2": 2.45, "RPBE": 2.87}, "binding_energy_eV": {"r²SCAN+rVV10": 4.47, "HSE06+rVV10": 4.08, "rev-vdW-DF2": 4.12, "RPBE": 3.19}, "top_over_the_free_atom_eV": {"r²SCAN+rVV10": -1.98, "HSE06+rVV10": -1.71, "rev-vdW-DF2": -1.66, "RPBE": -0.32}, "deepest_minimum_over_the_solid_metal_eV": {"r²SCAN+rVV10": -0.04}, "top_over_the_solid_metal_eV": {"r²SCAN+rVV10": 2.46}, "deepest_minimum_over_an_adatom_on_the_perfect_sheet_eV": {"r²SCAN+rVV10": -1.7, "HSE06+rVV10": -1.81, "rev-vdW-DF2": -1.65, "RPBE": -1.55}, "top_over_an_adatom_on_the_perfect_sheet_eV": {"r²SCAN+rVV10": 0.79, "HSE06+rVV10": 0.56, "rev-vdW-DF2": 0.8, "RPBE": 1.32}}, "agreement": {"barrier_from_above": "The 4 functionals span 0.49 eV (20% of r²SCAN+rVV10's value), and agree on the sign.", "binding_energy": "The 4 functionals span 1.28 eV (29% of r²SCAN+rVV10's value), and agree on the sign.", "top_over_the_free_atom": "The 4 functionals span 1.66 eV (84% of r²SCAN+rVV10's value), and agree on the sign."}, "rates": {"about": "log₁₀ of the passages a second of an atom at the upper landing, by Arrhenius's law with an assumed, and not calculated, attempt frequency of 10¹³ per second. It leaves out getting away on the far side, and the atom's leaving by easier ways.", "at_100_C": {"r²SCAN+rVV10": -20.6, "HSE06+rVV10": -19.1, "rev-vdW-DF2": -20.1, "RPBE": -25.8, "spread_in_decades": 6.6}, "at_400_C": {"r²SCAN+rVV10": -5.6, "HSE06+rVV10": -4.8, "rev-vdW-DF2": -5.3, "RPBE": -8.5, "spread_in_decades": 3.7}}, "landing_from_above": {"height_A": 1.97, "nearest_neighbours_A": {"Mo": [2.65, 2.65, 2.65]}, "guest_hirshfeld_moment_muB": 0.0, "guest_bader_charge_e": -0.15, "largest_move_of_a_sheet_atom_A": 0.07, "cell_moment_muB": {"r²SCAN+rVV10": 0.0, "HSE06+rVV10": 0.0, "rev-vdW-DF2": 0.0, "RPBE": 0.0}, "highest_filled_and_lowest_empty_level_from_the_upper_vacuum_eV": {"r²SCAN+rVV10": [-5.81, -4.8], "HSE06+rVV10": [-6.11, -4.65]}}, "top_of_the_path": {"height_A": -0.4, "nearest_neighbours_A": {"Mo": [2.33, 2.33, 2.33]}, "guest_hirshfeld_moment_muB": 0.0, "guest_bader_charge_e": -0.63, "largest_move_of_a_sheet_atom_A": 0.61, "cell_moment_muB": {"r²SCAN+rVV10": 0.0, "HSE06+rVV10": 2.0, "rev-vdW-DF2": 0.0, "RPBE": 0.0}, "highest_filled_and_lowest_empty_level_from_the_upper_vacuum_eV": {"r²SCAN+rVV10": [-5.68, -5.27], "HSE06+rVV10": [-6.09, -5.21]}, "energy_of_bending_the_sheet_alone_eV": 2.85}, "path": {"about": "From above to below, in r²SCAN+rVV10, without the finer mesh. Energies count from the landing from above, and the images' include the smearing's entropy.", "steps": [{"minimum_eV": 0.0, "height_A": 1.97, "nearest_neighbours_A": {"Mo": [2.65, 2.65, 2.65]}}, {"hop": "climbed", "top_eV": 2.49, "images_height_A": [1.97, 1.61, 1.09, 0.57, -0.4, -1.16, -1.7, -1.97], "images_eV": [0.0, 0.63, 1.88, 2.46, 2.49, 1.73, 0.41, 0.0], "images_cell_moment_muB": [0.0, 0.0, 0.0, 0.0, 0.0, 0.0, 0.0, 0.0]}, {"minimum_eV": 0.0, "height_A": -1.97, "nearest_neighbours_A": {"Mo": [2.65, 2.65, 2.65]}}], "crosses_this_far_from_the_axis_A": 0.0}, "structures": {"about": "Cartesian positions in Å, from r²SCAN+rVV10, of the guest and of 24 of the sheet's atoms about its way.", "cell": [[14.561, 8.407, 0.0], [-14.561, 8.407, 0.0], [0.0, 0.0, 17.0]], "empty": ["Mo 3.17 -1.83 0.00", "Mo 1.47 0.85 0.00", "S 3.11 0.02 1.53", "S 3.11 0.02 -1.53", "Mo 4.81 0.94 0.00", "Mo -1.47 0.85 0.00", "Mo -3.22 3.69 0.00", "S -1.57 2.69 1.53", "S -1.57 2.69 -1.53", "Mo 0.00 3.67 0.00", "S 1.57 2.69 1.53", "S 1.57 2.69 -1.53", "Mo 3.22 3.69 0.00", "Mo -1.59 -4.63 0.00", "Mo -3.17 -1.83 0.00", "S -1.54 -2.71 1.53", "S -1.54 -2.71 -1.53", "Mo 1.59 -4.63 0.00", "Mo 0.00 -1.69 0.00", "S 1.54 -2.71 1.53", "S 1.54 -2.71 -1.53", "Mo -4.81 0.94 0.00", "S -3.11 0.02 1.53", "S -3.11 0.02 -1.53"], "landing_from_above": ["Pd 0.00 0.00 1.97", "Mo 3.19 -1.84 0.00", "Mo 1.53 0.88 0.00", "S 3.14 0.02 1.54", "S 3.15 0.01 -1.54", "Mo 4.82 0.94 0.00", "Mo -1.53 0.88 0.00", "Mo -3.22 3.71 0.00", "S -1.59 2.71 1.54", "S -1.58 2.72 -1.54", "Mo 0.00 3.68 0.01", "S 1.59 2.71 1.54", "S 1.58 2.72 -1.54", "Mo 3.22 3.71 0.00", "Mo -1.60 -4.64 0.00", "Mo -3.19 -1.84 0.01", "S -1.55 -2.73 1.54", "S -1.57 -2.73 -1.54", "Mo 1.60 -4.64 0.00", "Mo 0.00 -1.77 0.00", "S 1.55 -2.73 1.54", "S 1.57 -2.73 -1.54", "Mo -4.82 0.94 0.00", "S -3.14 0.02 1.54", "S -3.14 0.01 -1.54"], "top_of_the_path": ["Pd 0.01 0.00 -0.42", "Mo 3.20 -1.85 -0.02", "Mo 1.99 1.16 -0.05", "S 3.31 0.02 1.56", "S 3.35 0.01 -1.59", "Mo 4.95 0.93 0.00", "Mo -1.98 1.14 -0.02", "Mo -3.28 3.82 0.00", "S -1.67 2.86 1.56", "S -1.69 2.88 -1.58", "Mo 0.00 3.69 -0.02", "S 1.67 2.87 1.56", "S 1.69 2.90 -1.59", "Mo 3.28 3.83 0.00", "Mo -1.67 -4.75 0.00", "Mo -3.20 -1.84 -0.02", "S -1.65 -2.88 1.56", "S -1.66 -2.91 -1.59", "Mo 1.67 -4.75 0.00", "Mo -0.01 -2.30 -0.04", "S 1.64 -2.88 1.56", "S 1.66 -2.91 -1.59", "Mo -4.95 0.93 0.00", "S -3.31 0.01 1.57", "S -3.34 0.02 -1.58"]}, "run_times": ["relaxation with r²SCAN+rVV10 in our DFT code (3 atoms): 6 s on 8 vCPUs (AMD EPYC).", "starting structures, relaxed by the learned potential PET-MAD-S 1.6 (79 atoms): 62 s on 4 vCPUs (AMD EPYC).", "r²SCAN+rVV10 relaxations in our DFT code, with searches for lower electronic states, 17 runs (79 to 80 atoms): 154 to 623 s each on 16 vCPUs (AMD EPYC, Intel Xeon).", "a search for resting places and paths, by the learned potential PET-MAD-S 1.6 (80 atoms): 758 s on 8 vCPUs (Intel Xeon).", "r²SCAN+rVV10 climbing elastic band in our DFT code, with a search for lower electronic states at its top, 2 runs (80 atoms): 1,396 to 7,387 s each on 16 vCPUs (Intel Xeon).", "single points in our DFT code, with searches for lower electronic states, by r²SCAN+rVV10, rev-vdW-DF2, RPBE, 4 runs (1 to 80 atoms): 143 to 763 s each on 16 vCPUs (AMD EPYC).", "HSE06+rVV10 single point in our DFT code, started from r²SCAN+rVV10's, with searches for lower electronic states, 2 runs (80 atoms): 42 to 109 s each on one H100.", "single points in our DFT code, with searches for lower electronic states, by r²SCAN+rVV10 (79 atoms): 567 s on 16 vCPUs (AMD EPYC).", "HSE06+rVV10 single point in our DFT code, started from r²SCAN+rVV10's, with searches for lower electronic states, 2 runs (1 to 79 atoms): 25 to 44 s each on one H200.", "r²SCAN+rVV10 relaxation of the solid metal in our DFT code (1 atoms): 8 s on 8 vCPUs (AMD EPYC)."]}